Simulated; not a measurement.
{"formula": "TiPdZn", "space_group": "I4mm", "property": "a calculation that gave no result", "of": {"calculation": "magnetocrystalline anisotropy", "settings": {"functional": "r2SCAN", "self-consistent": false}}, "method": {"name": "magnetocrystalline anisotropy, for the crystal as relaxed in r²SCAN", "program": "dft"}, "notes": ["The remaining notes are on the crystal's structure and ground state.", "r²SCAN can give a metal moments that are too large, or that the real one lacks, and can choose the wrong order."], "caution": "The crystal's structure or ground state is in some doubt; see the notes after the results.", "structure": {"cell": {"a": 3.254, "c": 8.454}, "sites": [["Ti", "2a", 0, 0, 0], ["Pd", "2a", 0, 0, 0.3283], ["Zn", "2a", 0, 0, 0.6689]], "relaxed_in": "r²SCAN", "starting_structure": "a calculated one from the Open Quantum Materials Database"}, "ground_state": {"method": "r²SCAN", "program": "dft", "energy_above_hull_meV_per_atom": 28, "magnetic_order": "antiferromagnetic"}, "notes_on_the_results": {"notes": ["The anisotropy is not settled, since the spins' response to spin–orbit coupling could not be solved.", "The remaining notes are on the crystal's structure and ground state.", "The crystal lies 28 meV per atom above another structure of this formula, one built by analogy with a form of TiPtAl, in space group P6_3/mmc."]}, "run_times": {"this_calculation": ["r²SCAN single point with force-theorem magnetic anisotropy, stopped by an error (6 atoms, 432 k-points, spin-polarised): 37 s on 16 vCPUs (Intel Xeon)."]}}